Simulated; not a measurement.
{"material": "CaBi₂ on ZnTe(001)", "family": "metallic compounds on III–V and II–VI semiconductors", "design": {"semiconductor": "ZnTe", "face": "(001)", "contact": "CaBi2"}, "name": "CaBi₂ on ZnTe(001)", "semiconductor": "ZnTe", "semiconductor_face": "(001)", "contact": "CaBi2", "contact_structure": "relaxed from COD 7226121", "contact_space_group": "Cmcm", "spin": "none, so any magnetic order is left out", "terminating_element": null, "segregated_element": null, "method": "Periodic cells of alternating semiconductor and contact, each with two interfaces and its own orientation of the contact, which takes the strain. The learned potential PET-MAD chose each cell's endings and arrangement. Our DFT code then relaxed all but the semiconductor's middle in r²SCAN (PAW, 480 eV). A barrier joins r²SCAN's Fermi level to the bulk's HSE06 band edges through the electrostatic potential in that middle, with spin–orbit coupling in the valence edge. It and the interface energy are means of the cell's two interfaces. The interface energy is against the bulk semiconductor and the strained contact, whose strain energy is the learned potential's, at the chemical potentials given, which are in the middle of any range that is left free, and against the pure element for any added atoms. That with no reservoir has each cell at the potentials that favour it least, of those that the two crystals allow. A relaxation has settled once its forces are under 0.12 eV/Å and the next step promises under 0.03 eV, or once they are under 0.35 eV/Å and two steps have gained under 0.03 eV.", "check_against_measurements": {"summary": "This method failed its comparison with measurements on such contacts. Against 47 published barriers of cleanly laid contacts on III–V crystals, nearly all pure metals and two on an antimony-covered face, it was 0.30 eV off (root mean square), and 0.19 eV too low on average. The difference between two contacts on one crystal was 0.22 eV off, which is worse than the 0.17 eV of predicting none, though the difference between two semiconductors under one metal did beat that. These compounds, the ordered alloys and interface energies are unchecked. So these values are this method's, and aren't known to be a real contact's.", "properties": {}}, "notes": ["every interface is clean and at 0 K; the search lets the outer 3 to 4 Å of each crystal mix, which for a reactive metal can take up most or all of the contact, as that may be only 11 Å thick", "the search is short and can miss the lowest arrangement, and the barriers have no image lowering or band bending", "the k-mesh is shifted to leave out the zone's centre, so states at a band's very edge aren't sampled; a negative barrier means that the Fermi level lies in the band, and its size is rough", "VASP supplied the band edges' small steps from the k-mesh to the true extrema, and the spin–orbit shift", "the comparison with measurements above has no II–VI crystal; in a separate one, electron barriers on ZnS, ZnTe and CdTe were nearly 0.4 eV too low"], "caution": "Some of these results are doubtful; see the notes after them.", "electron_barrier_eV": 0.29, "hole_barrier_eV": 1.67, "hse06_band_gap_eV": 1.96, "interface_energy_J_per_m2": -0.49, "interface_energy_with_no_reservoir_J_per_m2": 0.3, "values_are": "means over the cells", "cells_without_a_result": 0, "barrier_standard_error_eV": 0.12, "barrier_standard_error_is": "from these cells' scatter", "chemical_potentials_against_the_elements_eV": {"Zn": -0.57, "Te": -0.57, "Ca": -0.93, "Bi": -0.46}, "cells": [{"contact_face": "(110)", "contact_strains_percent": [-3.8, -4.5], "area_angstrom2": 74.8, "formula": "Bi24Ca19Te32Zn28", "electron_barrier_eV": 0.16, "hole_barrier_eV": 1.8, "interface_energy_J_per_m2": -0.59, "rough_electron_barriers_at_the_semiconductors_upper_and_lower_faces_from_the_field_in_its_middle_eV": [0.4, -0.08], "k_mesh": [4, 4, 1], "largest_force_eV_per_angstrom": 0.077, "relaxation_settled": true, "thickest_mixed_layer_angstrom": 0.0, "contact_atoms": 43, "contact_atoms_over_3.6_angstrom_from_the_semiconductors": 32, "structure_from_the_learned_potential": {"lattice_angstrom": [[8.647, 0.0, 0.0], [0.0, 8.647, 0.0], [-1.014, 4.308, 40.909]], "species": ["Bi", "Bi", "Bi", "Bi", "Ca", "Ca", "Ca", "Ca", "Ca", "Ca", "Te", "Te", "Te", "Te", "Zn", "Zn", "Zn", "Zn", "Te", "Te", "Te", "Te", "Zn", "Zn", "Zn", "Zn", "Te", "Te", "Te", "Te", "Zn", "Zn", "Zn", "Zn", "Te", "Te", "Te", "Te", "Zn", "Zn", "Zn", "Zn", "Te", "Te", "Te", "Te", "Zn", "Zn", "Zn", "Zn", "Te", "Te", "Te", "Te", "Zn", "Zn", "Zn", "Zn", "Te", "Te", "Te", "Te", "Zn", "Zn", "Zn", "Zn", "Te", "Te", "Te", "Te", "Ca", "Ca", "Ca", "Ca", "Ca", "Bi", "Bi", "Bi", "Bi", "Bi", "Bi", "Bi", "Bi", "Ca", "Ca", "Ca", "Ca", "Bi", "Bi", "Bi", "Bi", "Bi", "Bi", "Bi", "Bi", "Ca", "Ca", "Ca", "Ca", "Bi", "Bi", "Bi", "Bi"], "cartesian_positions_angstrom": [[3.454, 4.333, -14.384], [3.455, 0.01, -14.385], [0.818, 2.17, -13.643], [0.818, 6.495, -13.642], [6.98, 4.333, -13.513], [6.981, 0.009, -13.516], [3.698, 6.496, -11.919], [3.7, 2.174, -11.917], [0.017, 2.17, -10.648], [0.015, 6.493, -10.648], [6.382, 4.327, -10.256], [6.386, 0.006, -10.253], [2.217, 8.652, -9.98], [2.216, 4.33, -9.98], [4.355, 8.65, -8.391], [4.355, 4.327, -8.391], [-0.042, 0.004, -8.403], [-0.042, 4.328, -8.401], [4.347, 6.488, -6.906], [4.348, 2.165, -6.906], [-0.025, 6.49, -6.937], [-0.026, 2.164, -6.936], [6.486, 2.162, -5.35], [6.486, 6.486, -5.35], [2.162, 2.162, -5.35], [2.162, 6.486, -5.35], [6.486, 4.324, -3.822], [6.486, 8.647, -3.822], [2.162, 4.324, -3.822], [2.162, 8.647, -3.822], [0.0, 0.0, -2.293], [0.0, 4.324, -2.293], [4.324, 0.0, -2.293], [4.324, 4.324, -2.293], [0.0, 2.162, -0.764], [0.0, 6.486, -0.764], [4.324, 2.162, -0.764], [4.324, 6.486, -0.764], [2.162, 6.486, 0.764], [2.162, 2.162, 0.764], [6.486, 6.486, 0.764], [6.486, 2.162, 0.764], [2.162, 8.647, 2.293], [2.162, 4.324, 2.293], [6.486, 8.647, 2.293], [6.486, 4.324, 2.293], [4.324, 4.324, 3.822], [4.324, 0.0, 3.822], [8.647, 4.324, 3.822], [8.647, 0.0, 3.822], [4.324, 6.486, 5.35], [4.324, 2.162, 5.35], [8.647, 6.486, 5.35], [8.647, 2.162, 5.35], [6.495, 2.152, 6.879], [6.496, 6.489, 6.878], [2.154, 2.092, 6.822], [2.154, 6.55, 6.822], [2.132, 4.321, 8.242], [2.126, 8.644, 8.424], [6.525, 8.643, 8.439], [6.505, 4.321, 8.487], [4.139, 4.319, 9.834], [4.332, 8.644, 9.871], [0.171, 4.319, 9.9], [8.638, -0.002, 10.01], [4.3, 6.48, 11.455], [4.302, 2.16, 11.457], [0.152, 2.19, 11.65], [0.149, 6.449, 11.649], [6.43, 4.32, 11.846], [2.428, 4.322, 13.014], [2.474, 8.643, 13.018], [7.783, 2.092, 14.65], [7.784, 6.548, 14.65], [5.307, 4.319, 14.908], [5.259, 8.643, 14.941], [2.588, 2.145, 15.639], [2.587, 6.496, 15.64], [0.523, 8.643, 16.648], [0.501, 4.318, 16.594], [6.078, 2.136, 17.407], [6.078, 6.505, 17.407], [3.573, 8.64, 17.989], [3.601, 4.317, 17.935], [0.314, 2.174, 19.267], [0.314, 6.466, 19.266], [6.397, 8.643, 19.739], [6.395, 4.318, 19.759], [3.548, 2.166, 20.564], [3.549, 6.474, 20.564], [1.513, 8.642, 21.518], [1.513, 4.318, 21.53], [7.265, 2.162, 22.327], [7.266, 6.479, 22.327], [4.699, 8.641, 22.815], [4.698, 4.316, 22.822], [1.426, 2.154, 24.184], [1.426, 6.483, 24.184], [7.572, 8.644, 24.578], [7.571, 4.321, 24.57], [4.512, 2.156, 25.501], [4.512, 6.482, 25.5]]}, "structure_relaxed_in_r2scan": {"lattice_angstrom": [[8.647, 0.0, 0.0], [0.0, 8.647, 0.0], [-0.926, 4.32, 40.977]], "species": ["Bi", "Bi", "Bi", "Bi", "Ca", "Ca", "Ca", "Ca", "Ca", "Ca", "Te", "Te", "Te", "Te", "Zn", "Zn", "Zn", "Zn", "Te", "Te", "Te", "Te", "Zn", "Zn", "Zn", "Zn", "Te", "Te", "Te", "Te", "Zn", "Zn", "Zn", "Zn", "Te", "Te", "Te", "Te", "Zn", "Zn", "Zn", "Zn", "Te", "Te", "Te", "Te", "Zn", "Zn", "Zn", "Zn", "Te", "Te", "Te", "Te", "Zn", "Zn", "Zn", "Zn", "Te", "Te", "Te", "Te", "Zn", "Zn", "Zn", "Zn", "Te", "Te", "Te", "Te", "Ca", "Ca", "Ca", "Ca", "Ca", "Bi", "Bi", "Bi", "Bi", "Bi", "Bi", "Bi", "Bi", "Ca", "Ca", "Ca", "Ca", "Bi", "Bi", "Bi", "Bi", "Bi", "Bi", "Bi", "Bi", "Ca", "Ca", "Ca", "Ca", "Bi", "Bi", "Bi", "Bi"], "cartesian_positions_angstrom": [[3.385, 4.33, -14.41], [3.388, 0.007, -14.407], [0.775, 2.167, -13.609], [0.775, 6.494, -13.609], [6.953, 4.33, -13.581], [6.951, 0.006, -13.579], [3.648, 6.489, -11.973], [3.648, 2.171, -11.972], [-0.006, 2.17, -10.632], [-0.006, 6.486, -10.632], [6.33, 4.327, -10.303], [6.341, 0.004, -10.289], [2.244, 8.652, -9.962], [2.245, 4.328, -9.961], [4.367, 8.649, -8.406], [4.369, 4.325, -8.407], [-0.043, 0.002, -8.394], [-0.042, 4.326, -8.392], [4.353, 6.487, -6.877], [4.352, 2.164, -6.877], [-0.014, 6.488, -6.879], [-0.014, 2.163, -6.879], [6.486, 2.162, -5.35], [6.486, 6.486, -5.35], [2.162, 2.162, -5.35], [2.162, 6.486, -5.35], [6.486, 4.324, -3.822], [6.486, 8.647, -3.822], [2.162, 4.324, -3.822], [2.162, 8.647, -3.822], [0.0, 0.0, -2.293], [0.0, 4.324, -2.293], [4.324, 0.0, -2.293], [4.324, 4.324, -2.293], [0.0, 2.162, -0.764], [0.0, 6.486, -0.764], [4.324, 2.162, -0.764], [4.324, 6.486, -0.764], [2.162, 6.486, 0.764], [2.162, 2.162, 0.764], [6.486, 6.486, 0.764], [6.486, 2.162, 0.764], [2.162, 8.647, 2.293], [2.162, 4.324, 2.293], [6.486, 8.647, 2.293], [6.486, 4.324, 2.293], [4.324, 4.324, 3.822], [4.324, 0.0, 3.822], [8.647, 4.324, 3.822], [8.647, 0.0, 3.822], [4.324, 6.486, 5.35], [4.324, 2.162, 5.35], [8.647, 6.486, 5.35], [8.647, 2.162, 5.35], [6.498, 2.162, 6.916], [6.499, 6.487, 6.916], [2.15, 2.088, 6.849], [2.15, 6.562, 6.849], [2.096, 4.326, 8.226], [2.102, 8.649, 8.427], [6.524, 8.649, 8.432], [6.49, 4.325, 8.46], [4.102, 4.326, 9.829], [4.323, 8.65, 9.879], [0.15, 4.327, 9.929], [8.612, 0.004, 10.075], [4.286, 6.484, 11.394], [4.286, 2.169, 11.395], [0.121, 2.213, 11.631], [0.12, 6.441, 11.631], [6.376, 4.326, 11.962], [2.45, 4.326, 13.1], [2.54, 8.65, 13.082], [7.766, 2.087, 14.735], [7.766, 6.567, 14.736], [5.276, 4.326, 14.907], [5.246, 8.65, 14.906], [2.648, 2.146, 15.613], [2.648, 6.506, 15.613], [0.572, 8.651, 16.655], [0.559, 4.327, 16.57], [6.112, 2.14, 17.486], [6.111, 6.514, 17.486], [3.62, 8.65, 17.98], [3.622, 4.326, 17.955], [0.338, 2.181, 19.285], [0.338, 6.472, 19.285], [6.469, 8.65, 19.731], [6.464, 4.326, 19.724], [3.53, 2.168, 20.548], [3.53, 6.485, 20.548], [1.537, 8.651, 21.574], [1.533, 4.327, 21.581], [7.245, 2.177, 22.389], [7.245, 6.477, 22.389], [4.704, 8.65, 22.804], [4.703, 4.326, 22.808], [1.414, 2.162, 24.196], [1.414, 6.492, 24.195], [7.557, 8.651, 24.579], [7.562, 4.327, 24.589], [4.511, 2.163, 25.516], [4.511, 6.49, 25.515]]}}, {"contact_face": "(010)", "contact_strains_percent": [6.8, 1.3], "area_angstrom2": 93.5, "formula": "Bi26Ca18Te40Zn35", "electron_barrier_eV": 0.41, "hole_barrier_eV": 1.55, "interface_energy_J_per_m2": -0.38, "k_mesh": [4, 4, 1], "largest_force_eV_per_angstrom": 0.063, "relaxation_settled": true, "thickest_mixed_layer_angstrom": 0.0, "contact_atoms": 44, "contact_atoms_over_3.6_angstrom_from_the_semiconductors": 33, "structure_from_the_learned_potential": {"lattice_angstrom": [[4.324, 8.647, 0.0], [-8.647, 4.324, 0.0], [-2.394, 3.38, 38.935]], "species": ["Bi", "Bi", "Bi", "Bi", "Bi", "Bi", "Bi", "Bi", "Ca", "Ca", "Ca", "Ca", "Ca", "Te", "Te", "Te", "Te", "Te", "Zn", "Zn", "Zn", "Zn", "Zn", "Te", "Te", "Te", "Te", "Te", "Zn", "Zn", "Zn", "Zn", "Zn", "Te", "Te", "Te", "Te", "Te", "Zn", "Zn", "Zn", "Zn", "Zn", "Te", "Te", "Te", "Te", "Te", "Zn", "Zn", "Zn", "Zn", "Zn", "Te", "Te", "Te", "Te", "Te", "Zn", "Zn", "Zn", "Zn", "Zn", "Te", "Te", "Te", "Te", "Te", "Zn", "Zn", "Zn", "Zn", "Zn", "Te", "Te", "Te", "Te", "Te", "Zn", "Zn", "Zn", "Zn", "Zn", "Te", "Te", "Te", "Te", "Te", "Ca", "Ca", "Ca", "Ca", "Ca", "Bi", "Bi", "Bi", "Bi", "Bi", "Bi", "Bi", "Bi", "Ca", "Ca", "Ca", "Ca", "Bi", "Bi", "Bi", "Bi", "Bi", "Bi", "Bi", "Bi", "Bi", "Bi", "Ca", "Ca", "Ca", "Ca"], "cartesian_positions_angstrom": [[-0.001, 4.738, -14.062], [-4.244, 8.209, -13.987], [-2.313, 11.346, -13.955], [-2.131, 1.596, -13.997], [-6.823, 6.333, -14.045], [2.647, 6.526, -14.055], [-3.967, 4.396, -13.882], [-0.58, 8.616, -13.982], [-4.379, 2.184, -11.429], [-4.449, 6.431, -11.282], [-0.031, 2.244, -11.353], [0.121, 6.574, -11.347], [-4.263, 10.701, -11.279], [-2.139, 4.358, -10.091], [-2.162, 8.607, -10.052], [2.186, 8.672, -10.072], [-6.519, 4.319, -10.022], [-6.501, 8.65, -10.048], [0.012, 8.661, -8.4], [-4.309, 4.311, -8.406], [-0.031, 4.34, -8.387], [-4.307, 8.636, -8.38], [-8.654, 4.328, -8.366], [0.003, 10.81, -6.897], [-4.322, 6.472, -6.902], [-4.324, 10.802, -6.892], [-0.002, 2.172, -6.894], [0.0, 6.503, -6.897], [2.162, 6.486, -5.35], [-2.162, 2.162, -5.35], [-2.162, 6.486, -5.35], [-2.162, 10.809, -5.35], [-6.486, 6.486, -5.35], [2.162, 8.647, -3.822], [-2.162, 4.324, -3.822], [-2.162, 8.647, -3.822], [-6.486, 4.324, -3.822], [-6.486, 8.647, -3.822], [-4.324, 8.647, -2.293], [0.0, 0.0, -2.293], [0.0, 4.324, -2.293], [0.0, 8.647, -2.293], [-4.324, 4.324, -2.293], [-4.324, 10.809, -0.764], [0.0, 2.162, -0.764], [0.0, 6.486, -0.764], [0.0, 10.809, -0.764], [-4.324, 6.486, -0.764], [-2.162, 6.486, 0.764], [-2.162, 10.809, 0.764], [-6.486, 6.486, 0.764], [2.162, 6.486, 0.764], [-2.162, 2.162, 0.764], [-2.162, 8.647, 2.293], [-6.486, 4.324, 2.293], [-6.486, 8.647, 2.293], [2.162, 8.647, 2.293], [-2.162, 4.324, 2.293], [0.0, 4.324, 3.822], [0.0, 8.647, 3.822], [-4.324, 4.324, 3.822], [-4.324, 8.647, 3.822], [-8.647, 4.324, 3.822], [0.0, 6.486, 5.35], [0.0, 10.809, 5.35], [-4.324, 6.486, 5.35], [-4.324, 10.809, 5.35], [0.0, 2.162, 5.35], [-6.495, 6.515, 6.86], [2.168, 6.444, 6.85], [-2.16, 2.154, 6.862], [-2.161, 6.499, 6.822], [-2.163, 10.825, 6.864], [-2.125, 4.364, 8.374], [2.185, 8.597, 8.379], [-6.534, 4.364, 8.409], [2.161, 4.326, 8.48], [-2.196, 8.629, 8.377], [-0.035, -0.027, 9.962], [-4.296, 8.654, 9.96], [-4.318, 4.512, 9.8], [-0.022, 4.322, 9.966], [-0.01, 8.45, 9.81], [-0.068, 2.149, 11.689], [-4.324, 10.785, 11.655], [-4.253, 2.165, 11.074], [-4.302, 6.476, 11.64], [0.016, 6.498, 11.677], [-2.197, 8.615, 13.164], [2.186, 4.226, 12.9], [-6.572, 4.373, 12.856], [2.101, 8.648, 13.093], [-2.088, 4.388, 13.003], [-4.566, 8.762, 15.662], [-2.306, 6.416, 15.648], [-0.105, 11.019, 14.105], [-6.311, 6.052, 15.757], [-1.739, 1.891, 16.204], [0.324, 4.313, 15.628], [0.625, 7.669, 16.043], [4.429, 7.932, 15.626], [-3.6, 11.415, 19.018], [0.734, 9.377, 19.022], [-5.674, 7.73, 18.64], [-0.87, 5.522, 18.445], [-4.131, 3.911, 17.033], [-1.668, 9.959, 16.664], [1.973, 6.321, 20.084], [-4.809, 4.4, 20.098], [0.114, 1.589, 18.667], [-2.464, 8.27, 19.503], [-1.575, 10.489, 21.553], [3.145, 9.147, 21.271], [-3.552, 6.648, 22.153], [0.34, 3.722, 20.932], [-0.152, 7.506, 22.364], [-4.79, 9.831, 22.712], [-2.557, 3.374, 22.552], [-6.855, 5.59, 22.532]]}, "structure_relaxed_in_r2scan": {"lattice_angstrom": [[4.324, 8.647, 0.0], [-8.647, 4.324, 0.0], [-2.384, 3.263, 38.932]], "species": ["Bi", "Bi", "Bi", "Bi", "Bi", "Bi", "Bi", "Bi", "Ca", "Ca", "Ca", "Ca", "Ca", "Te", "Te", "Te", "Te", "Te", "Zn", "Zn", "Zn", "Zn", "Zn", "Te", "Te", "Te", "Te", "Te", "Zn", "Zn", "Zn", "Zn", "Zn", "Te", "Te", "Te", "Te", "Te", "Zn", "Zn", "Zn", "Zn", "Zn", "Te", "Te", "Te", "Te", "Te", "Zn", "Zn", "Zn", "Zn", "Zn", "Te", "Te", "Te", "Te", "Te", "Zn", "Zn", "Zn", "Zn", "Zn", "Te", "Te", "Te", "Te", "Te", "Zn", "Zn", "Zn", "Zn", "Zn", "Te", "Te", "Te", "Te", "Te", "Zn", "Zn", "Zn", "Zn", "Zn", "Te", "Te", "Te", "Te", "Te", "Ca", "Ca", "Ca", "Ca", "Ca", "Bi", "Bi", "Bi", "Bi", "Bi", "Bi", "Bi", "Bi", "Ca", "Ca", "Ca", "Ca", "Bi", "Bi", "Bi", "Bi", "Bi", "Bi", "Bi", "Bi", "Bi", "Bi", "Ca", "Ca", "Ca", "Ca"], "cartesian_positions_angstrom": [[-0.027, 4.746, -14.117], [-4.238, 8.251, -13.953], [-2.248, 11.461, -13.956], [-2.205, 1.504, -14.014], [-6.817, 6.409, -14.035], [2.621, 6.546, -14.049], [-3.823, 4.351, -13.91], [-0.681, 8.649, -13.994], [-4.365, 2.17, -11.474], [-4.513, 6.39, -11.366], [-0.11, 2.23, -11.454], [0.209, 6.608, -11.462], [-4.212, 10.649, -11.371], [-2.137, 4.363, -10.071], [-2.146, 8.583, -10.032], [2.19, 8.668, -10.006], [-6.511, 4.297, -9.986], [-6.502, 8.645, -10.028], [0.0, 8.654, -8.394], [-4.3, 4.313, -8.414], [-0.031, 4.337, -8.401], [-4.301, 8.628, -8.398], [-8.645, 4.326, -8.357], [0.004, 10.813, -6.879], [-4.323, 6.473, -6.88], [-4.325, 10.793, -6.874], [-0.001, 2.176, -6.869], [0.003, 6.491, -6.873], [2.162, 6.486, -5.35], [-2.162, 2.162, -5.35], [-2.162, 6.486, -5.35], [-2.162, 10.809, -5.35], [-6.486, 6.486, -5.35], [2.162, 8.647, -3.822], [-2.162, 4.324, -3.822], [-2.162, 8.647, -3.822], [-6.486, 4.324, -3.822], [-6.486, 8.647, -3.822], [-4.324, 8.647, -2.293], [0.0, 0.0, -2.293], [0.0, 4.324, -2.293], [0.0, 8.647, -2.293], [-4.324, 4.324, -2.293], [-4.324, 10.809, -0.764], [0.0, 2.162, -0.764], [0.0, 6.486, -0.764], [0.0, 10.809, -0.764], [-4.324, 6.486, -0.764], [-2.162, 6.486, 0.764], [-2.162, 10.809, 0.764], [-6.486, 6.486, 0.764], [2.162, 6.486, 0.764], [-2.162, 2.162, 0.764], [-2.162, 8.647, 2.293], [-6.486, 4.324, 2.293], [-6.486, 8.647, 2.293], [2.162, 8.647, 2.293], [-2.162, 4.324, 2.293], [0.0, 4.324, 3.822], [0.0, 8.647, 3.822], [-4.324, 4.324, 3.822], [-4.324, 8.647, 3.822], [-8.647, 4.324, 3.822], [0.0, 6.486, 5.35], [0.0, 10.809, 5.35], [-4.324, 6.486, 5.35], [-4.324, 10.809, 5.35], [0.0, 2.162, 5.35], [-6.502, 6.521, 6.88], [2.171, 6.447, 6.874], [-2.16, 2.162, 6.894], [-2.157, 6.516, 6.84], [-2.161, 10.829, 6.896], [-2.095, 4.384, 8.361], [2.182, 8.6, 8.376], [-6.555, 4.374, 8.401], [2.153, 4.324, 8.47], [-2.196, 8.634, 8.388], [-0.055, -0.033, 9.99], [-4.304, 8.67, 9.981], [-4.313, 4.502, 9.768], [-0.016, 4.351, 10.006], [-0.008, 8.504, 9.85], [-0.077, 2.167, 11.658], [-4.345, 10.781, 11.655], [-4.181, 2.21, 11.009], [-4.299, 6.479, 11.607], [0.003, 6.526, 11.691], [-2.233, 8.621, 13.277], [2.192, 4.137, 13.036], [-6.596, 4.394, 12.871], [2.05, 8.643, 13.262], [-2.097, 4.391, 13.123], [-4.497, 8.873, 15.794], [-2.388, 6.444, 15.749], [-0.176, 10.981, 14.011], [-6.348, 6.113, 15.706], [-1.808, 1.926, 16.236], [0.232, 4.286, 15.678], [0.438, 7.756, 16.198], [4.402, 8.071, 15.626], [-3.756, 11.283, 18.952], [0.763, 9.406, 19.139], [-5.712, 7.627, 18.723], [-0.784, 5.545, 18.555], [-4.181, 4.063, 16.924], [-1.628, 10.114, 16.673], [1.982, 6.291, 20.156], [-4.703, 4.297, 19.984], [0.059, 1.515, 18.709], [-2.46, 8.212, 19.532], [-1.578, 10.481, 21.562], [3.196, 9.104, 21.309], [-3.504, 6.573, 22.087], [0.382, 3.636, 20.913], [-0.112, 7.438, 22.353], [-4.823, 9.791, 22.692], [-2.47, 3.309, 22.59], [-6.791, 5.52, 22.451]]}}], "notes_on_the_results": {"notes": ["in cells 1 and 2 the two interfaces together are rich in the semiconductor's anions, as the search could choose among a face's endings and add atoms; a real contact with fewer to draw on could have another barrier", "at electron barriers under 0.19 eV the Fermi level is inside r²SCAN's own conduction band, whose electrons may hold the barrier up", "a negative interface energy may mean that the two crystals gain by reacting, or may come from where a free chemical potential was put in its range. The barrier is that of the arrangements found, and another search could give a different one", "the search could add or remove atoms at the chemical potentials given, as if from a reservoir, and the interface energy includes what that gained; had the two crystals been their only source, with pure elements left over, the same cells would give 0.30 J/m², or less if those elements reacted in turn", "the calculated gap is 0.2 to 0.4 eV narrower than the measured one"]}, "run_times": ["structure search with the learned potential PET-MAD, 2 runs (103 to 119 atoms): 370 to 561 s each on 16 vCPUs (AMD EPYC, Intel Xeon).", "r²SCAN relaxation in our DFT code, 2 runs (103 to 119 atoms): 143 to 243 s each on 16 vCPUs (AMD EPYC, Intel Xeon).", "r²SCAN single point in our DFT code (103 atoms): 1,134 s on 16 vCPUs (AMD EPYC).", "r²SCAN single point in our DFT code (119 atoms): 127 s on 60 vCPUs (AMD EPYC)."]}